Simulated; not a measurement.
{"formula": "Gd2RhAl3", "space_group": "P6_3/mmc", "property": "relaxed structure and formation energy", "method": {"name": "r²SCAN", "program": "dft", "known_error": "On alloys and other crystals with few anions or none in our tests, it missed measured formation enthalpies by 0.05 eV per atom and volumes by 1.5% on average. Its competing phases and elements may have used any of our builds. Put on one zero, their energies agreed within 0.13 meV per atom in nine of ten, but about one magnetic run in fifty ended in another state."}, "notes": ["A learned potential took the relaxation's first steps, and DFT finished it. No distortion of lower symmetry was looked for, except any that an order of spins or orbitals brings, so the crystal may be unstable against one.", "The hull is built from a list of measured and predicted phases of these elements, in the same method. Most of those were relaxed by a learned potential and then loosely by DFT, which in a few left the potential's cell as it was.", "In our tests the cohesive energies of 22 transition metals missed by 0.4 eV per atom on average, and a compound carries its elements' errors in proportion.", "The states at the Fermi level are averaged over about 0.1 eV.", "The formation energy is relative to ferromagnetic hcp Gd, fcc Rh and fcc Al.", "Our list of phases has no other structure of this formula, so none was compared.", "r²SCAN can choose the wrong magnetic order in a metal."], "caution": "Some of these results are doubtful; see the notes after them.", "structure": {"cell": {"a": 5.575, "c": 8.677}, "sites": [["Gd", "4f", "1/3", "2/3", 0.0555], ["Rh", "2a", 0, 0, 0], ["Al", "6h", 0.8381, 0.6762, 0.25]], "relaxed_in": "r²SCAN", "before_relaxation": {"source": "a calculated one from the Alexandria database", "space_group": "P6_3/mmc", "cell": {"a": 5.584, "c": 8.727}, "sites": [["Gd", "4f", "1/3", "2/3", 0.0555], ["Rh", "2a", 0, 0, 0], ["Al", "6h", 0.8372, 0.6744, 0.25]]}}, "values": {"formation_energy_eV_per_atom": -0.745, "energy_above_hull_meV_per_atom": 0, "cohesive_energy_eV_per_atom": 4.79, "band_gap_eV": 0.0, "states_at_fermi_level_per_eV_per_atom": 0.37, "unenhanced_sommerfeld_coefficient_mJ_per_K2_per_mol_of_atoms": 0.86, "density_g_per_cm3": 7.09, "volume_Å3_per_atom": 19.46, "magnetic_order": "antiferromagnetic", "kind_of_order_is_decided_in_this_method": false, "net_moment_μB_per_formula_unit": 0.0, "dimensions_of_bonding": 3, "is_polar": false, "nearest_neighbours_Å": {"Rh–Al": 2.67, "Gd–Al": 3.13}, "neighbours": {"Gd": "9 Al (3 at 3.13 and 6 at 3.26 Å), 3 Rh at 3.25 Å and 4 Gd (3 at 3.36 and 1 at 3.38 Å)", "Rh": "6 Al at 2.67 Å and 6 Gd at 3.25 Å [icosahedron]", "Al": "2 Rh at 2.67 Å, 4 Al (2 at 2.71 and 2 at 2.87 Å) and 6 Gd (2 at 3.13 and 4 at 3.26 Å) [icosahedron]"}, "lowest_mixture_of_other_formulas": [{"formula": "GdAl2", "space_group": "Fd-3m", "share_of_atoms": 0.5, "formation_energy_eV_per_atom": -0.568, "structure_is_from": "the Materials Project"}, {"formula": "GdRhAl", "space_group": "Pnma", "share_of_atoms": 0.5, "formation_energy_eV_per_atom": -0.904, "structure_is_from": "the Materials Project"}], "energy_above_that_mixture_meV_per_atom": -9}, "notes_on_the_results": {"notes": ["The relaxed crystal is itself among the listed phases, one from Alexandria.", "The magnetic order is undecided, since the lowest states are too close to rank with confidence."]}, "run_times": {"relaxation_and_ground_state": ["The learned potential PET-OMat, first guess at the structure, which DFT may not use (12 atoms): 8 s on 4 vCPUs (Intel Xeon).", "r²SCAN single point, 13 runs (spin-polarised): from 7 s (12 atoms, 48 k-points) to 99 s (24 atoms, 300 k-points) on 4 vCPUs, summing to 8.2 min.", "r²SCAN single point, 3 runs (spin-polarised): from 15 s (12 atoms, 486 k-points) to 25 s (24 atoms, 96 k-points, light settings) on 16 vCPUs (AMD EPYC), summing to 65 s.", "r²SCAN relaxation (12 atoms, 245 k-points, spin-polarised, 5 steps): 33 s on 4 vCPUs (AMD EPYC).", "r²SCAN relaxation (24 atoms, 300 k-points, spin-polarised, 4 steps): 97 s on 16 vCPUs (AMD EPYC).", "r²SCAN single point with band energies (24 atoms, 300 k-points, bands at 120 k-points, spin-polarised): 75 s on 16 vCPUs (AMD EPYC).", "Together these used 99 vCPU-minutes."]}}